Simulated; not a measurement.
{"property": "adsorption energy", "adsorbate": "W(NtBu)2(NMe2)2", "adsorbate_name": "bis(tert-butylimido)bis(dimethylamido)tungsten", "adsorbate_formula": "C12H30N4W", "surface": "bare TiN(100)", "series": ["Adsorption of compounds of W on bare TiN(100), changing the ligands", "Adsorption of W(NtBu)2(NMe2)2 on the metals, nitrides and oxides that meet in selective deposition, changing the surface"], "definition": "The energy of the slab with one adsorbate, less those of the relaxed clean slab and the free adsorbate, so that a negative one means binding. It has no zero-point, thermal or spin–orbit term.", "method": "Plane-wave PAW DFT, with a dipole correction and Gaussian smearing of 0.2 eV, extrapolated to none. r²SCAN+rVV10 relaxed the slabs at a cutoff of 570 eV with a shifted 2×2 mesh, and their energies are single points with a shifted 3×3 mesh. rev-vdW-DF2 and vdW-DF2 each relaxed the lowest structure and its references again, with no search of its own (so a looser form may be lower in it) and with the slab scaled to its own lattice, at 510 eV (570 for vdW-DF2). The free adsorbate is in a box, at Γ with 0.01 eV of smearing, relaxed from a conformer that the learned potential OrbMol chose. The DFT code's cutoffs are the middle of a smooth edge, and its single points have its search for lower electronic states. The slab's runs have no spin, and that with the adsorbate was tested for a magnetic state.", "slab": "The slab was cut from the bulk crystal, with 4 atomic layers. The lowest 2 are held at the bulk's places. Its pattern was then repeated in a wider cell. Its cell has 80 Ti and 80 N, and one adsorbate on one side, which is 0.56 per nm².", "search": "The learned potential PET-MAD with D3 and another learned potential proposed poses from 240 starts and 48 further moves. DFT took a few steps in 7 trials, and went on to relax 4. The search was for the whole molecule, and didn't look for its reactions, whose products may lie much lower. DFT also started from the structure that was found for Mo(NtBu)2(NMe2)2 on the same slab, with its metal replaced. Starts were put in contact, so a barrier may lie between the gas and a structure here.", "known_errors": "Against 5 measured energies of small molecules on RuO₂, IrO₂ and TiN, r²SCAN+rVV10 failed our check. It missed them by 0.47 eV on average (41% of their mean), mostly binding too strongly. The other methods' errors in the energies were 31% in rev-vdW-DF2, 17% in vdW-DF2 and 36% in RPBE. None of those adsorbates had W. Against the RPA on its own structures, on Cu, Ru, Mo and TiN, r²SCAN+rVV10 bound molecules more strongly by 0.42 eV on average (44%, in 38 cases), and atoms and radicals by 0.45 eV (12%, in 17). rev-vdW-DF2 did so by 21% and 13%. In 70 random cases, two searches that were at least as thorough as this one differed by over 0.05 eV in five (by up to 1.2 eV, or about 50%), and in a sixth only one of them found a minimum with the molecule whole. So a lower structure is missed in a few per cent or more. In 25 cases, 1.3 to 2 times the area moved the energy by 0.02 eV on average (1%), and 0.19 at most. On ten metallic faces two more held layers moved CO's and O's energies by 0.06 eV on average (2%), and by 0.13 at most. ", "adsorption_energy_eV": {"r²SCAN+rVV10": -3.62, "rev-vdW-DF2": -2.91, "vdW-DF2": -1.97}, "agreement": "The 3 functionals agree on the sign. They span 1.65 eV, or 46% of r²SCAN+rVV10's value.", "log10_of_the_desorption_rate_per_s": {"about": "Only an estimate, which takes the binding energy for the barrier. Its prefactor of 1e16 per second is assumed, and could be off by two or three powers of ten. Each 0.1 eV of error in the energy is about another, and r²SCAN+rVV10 mostly binds too strongly, so the true rate is probably higher, and may lie outside the range. A reaction may come first.", "150 °C": {"r²SCAN+rVV10": -27, "range_over_the_functionals": [-27, -7]}, "300 °C": {"r²SCAN+rVV10": -16, "range_over_the_functionals": [-16, -1]}}, "in_r²SCAN+rVV10": {"geometry": {"about": "A bond here is a distance within 0.4 Å of the sum of two covalent radii, or 0.3 Å with H.", "binding": "Its W is bonded to 1 N of the surface; 4 of its N are each bonded to 1 Ti of the surface.", "bonds_to_the_surface": {"adsorbate W (which had bonds to 4 N) to surface N (which had bonds to 5 Ti)": {"ang": [1.99], "bond_index_ICOBI": [0.85]}, "adsorbate N (which had bonds to 1 C and 1 W) to surface Ti (which had 5 N among its neighbours)": {"ang": [2.01, 2.01], "bond_index_ICOBI": [0.79, 0.79]}, "adsorbate N (which had bonds to 2 C and 1 W) to surface Ti (which had 5 N among its neighbours)": {"ang": [2.18, 2.18], "bond_index_ICOBI": [0.44, 0.44]}}, "height_of_its_lowest_W_over_the_outermost_N_and_Ti_ang": 2.05, "its_most_changed_bonds_free_and_adsorbed_ang": {"W–N": [[1.965, 2.217], [1.965, 2.217], [1.766, 2.0], [1.766, 2.0]], "C–N": [[1.436, 1.475], [1.437, 1.475], [1.45, 1.457], [1.45, 1.456]], "C–C": [[1.532, 1.546], [1.533, 1.546], [1.533, 1.546], [1.533, 1.546]]}, "largest_move_in_the_slab_but_for_H_ang": {"Ti": 0.36}, "shortest_distance_to_its_periodic_images_ang": 3.89}, "parts_of_the_energy_eV": {"straining_the_slab": 2.11, "straining_the_adsorbate": 7.02, "between_its_periodic_images_without_the_slab": -0.02, "joining_the_two_in_those_shapes": -12.73}, "rVV10's_term_within_the_whole_eV": -1.62, "bader_charges_e": {"net_on_the_adsorbate's_atoms": -1.21, "at_its_closest_bonds_before_and_after": {"adsorbate W (which had bonds to 4 N)": [2.5, 1.96], "surface N (which had bonds to 5 Ti)": [-1.78, -1.78], "adsorbate N (which had bonds to 1 C and 1 W)": [-1.24, -1.3], "adsorbate N (which had bonds to 2 C and 1 W)": [-1.22, -1.23]}}, "dipole_of_the_free_adsorbate_debye": 0.48, "work_function_clean_and_covered_eV": [2.79, 2.58], "d_band_centre_of_the_clean_site_from_the_fermi_level_eV": {"Ti": 0.83}, "other_relaxed_structures": [{"binding": "3 of its N are each bonded to 1 Ti of the surface; its W is bonded to 1 N of the surface.", "closest_bonds": ["adsorbate N (which had bonds to 1 C and 1 W) to surface Ti (which had 5 N among its neighbours), 2.14 Å", "adsorbate N (which had bonds to 2 C and 1 W) to surface Ti (which had 5 N among its neighbours), 2.19 Å"], "energy_from_the_same_zero_eV": -3.22}, {"binding": "3 of its N are each bonded to 1 Ti of the surface; its W is bonded to 1 N of the surface; 1 of its C is bonded to 1 Ti of the surface.", "closest_bonds": ["adsorbate N (which had bonds to 2 C and 1 W) to surface Ti (which had 5 N among its neighbours), 2.12 Å", "adsorbate N (which had bonds to 2 C and 1 W) to surface Ti (which had 5 N among its neighbours), 2.18 Å"], "energy_from_the_same_zero_eV": -2.48}], "structure": {"about": "In Å, from the slab's nearest atom, with z along the outward normal.", "cell_ang": [[13.359, 0.0, 0.0], [0.0, 13.359, 0.0], [0.0, 0.0, 30.0]], "adsorbate": ["W 0.00 0.00 1.99", "C 3.32 -2.37 3.30", "C 2.80 -0.92 3.32", "C 4.08 -0.06 3.30", "C 2.06 -0.68 4.65", "N 1.89 -0.62 2.20", "H 3.78 -2.59 2.33", "H 2.56 -3.11 3.52", "H 4.11 -2.49 4.05", "H 3.90 0.99 3.50", "H 4.78 -0.43 4.05", "H 4.58 -0.17 2.33", "H 1.18 -1.32 4.71", "H 1.73 0.37 4.71", "H 2.70 -0.88 5.51", "C -3.32 2.37 3.30", "C -2.80 0.92 3.32", "C -2.06 0.68 4.65", "C -4.08 0.06 3.30", "N -1.89 0.62 2.20", "H -2.56 3.11 3.51", "H -3.78 2.59 2.33", "H -4.11 2.49 4.05", "H -1.73 -0.36 4.71", "H -1.18 1.32 4.71", "H -2.69 0.89 5.51", "H -4.57 0.16 2.33", "H -4.78 0.43 4.05", "H -3.90 -0.99 3.51", "C -0.20 3.13 2.70", "N 0.69 2.10 2.18", "C 2.01 2.41 2.70", "H 0.20 4.13 2.43", "H -1.18 3.01 2.27", "H -0.26 3.11 3.80", "H 2.28 3.45 2.44", "H 2.74 1.74 2.27", "H 2.05 2.35 3.80", "C 0.20 -3.13 2.70", "N -0.69 -2.10 2.18", "C -2.01 -2.41 2.70", "H 1.18 -3.01 2.27", "H -0.20 -4.13 2.43", "H 0.26 -3.11 3.80", "H -2.74 -1.73 2.27", "H -2.05 -2.35 3.80", "H -2.28 -3.45 2.44"], "nearest_atoms_of_the_slab": ["N 0.00 0.00 0.00", "Ti -2.04 0.68 0.20", "Ti 2.04 -0.68 0.20", "Ti 0.68 2.05 0.00", "Ti -0.68 -2.05 0.00", "N -1.35 2.69 -0.07", "N 1.35 -2.69 -0.07", "N -2.69 -1.35 -0.07", "N 2.69 1.35 -0.07", "Ti 4.69 0.67 -0.17", "Ti -4.69 -0.67 -0.17", "Ti 3.35 -3.35 -0.17", "Ti -3.35 3.35 -0.17", "N -4.03 1.34 -0.03", "N 4.03 -1.34 -0.03", "N -1.34 -4.03 -0.05", "N 1.34 4.03 -0.05", "Ti -0.67 4.70 -0.17", "Ti 0.67 -4.70 -0.17", "Ti -3.36 -3.36 -0.17", "Ti 3.36 3.36 -0.17", "N 6.68 0.00 -0.01", "N -5.35 4.01 -0.01", "N 5.35 -4.01 -0.01", "Ti -6.03 2.01 -0.17", "Ti 6.02 -2.01 -0.17", "N 0.00 6.68 0.00", "N -4.01 -5.35 0.00"]}}, "as_the_other_functionals_relaxed_it": {"rev-vdW-DF2": {"lattice_longer_by_percent": 0.1, "bond_from_its_W_to_N_ang": 1.97}, "vdW-DF2": {"lattice_longer_by_percent": 2.5, "bond_from_its_W_to_N_ang": 2.01}}, "orbital_levels_from_the_vacuum_eV": {"about": "An empty level within 1.2 eV of the vacuum is left out.", "r²SCAN+rVV10": {"free_adsorbate": {"highest_filled": -4.67}}}, "runs_below": "They are those on the slab with its adsorbate, and any that ran out of memory. The references' had like inputs, and are left out with their warnings. The first steps were stopped after six on purpose, which the DFT code can call a failure.", "run_times": ["relaxations with a learned potential, and not DFT (207 atoms): 67 s on one shared H100.", "search for poses with the learned potential PET-MAD-S 1.6.0 and D3 (207 atoms): 4,821 s on 16 vCPUs (AMD EPYC).", "r²SCAN+rVV10 first steps from several poses in the DFT code, 2 runs (207 atoms): 1,134 to 1,568 s each on 16 vCPUs (AMD EPYC).", "r²SCAN+rVV10 relaxation, 4 runs (207 atoms): 1,049 to 2,303 s each on 16 vCPUs (AMD EPYC, Intel Xeon).", "r²SCAN+rVV10 single point (207 atoms): 1,272 s on 60 vCPUs (AMD EPYC).", "r²SCAN+rVV10 single point, 2 runs (207 atoms): 290 to 298 s each on 32 vCPUs (AMD EPYC).", "rev-vdW-DF2 relaxation (207 atoms): 471 s on 16 vCPUs (AMD EPYC).", "rev-vdW-DF2 single point (207 atoms): 130 s on 32 vCPUs (AMD EPYC).", "vdW-DF2 relaxation (207 atoms): 464 s on 16 vCPUs (AMD EPYC).", "vdW-DF2 single point (207 atoms): 140 s on 32 vCPUs (AMD EPYC)."]}